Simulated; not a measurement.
{"formula": "LaFeNiAs2", "space_group": "I-4m2", "property": "altermagnetism and spin splitting", "method": {"name": "r²SCAN", "program": "dft", "known_error": "Its classing of a given order agreed with a second analysis for all 137 antiferromagnets in our tests, so it is as sure as the calculated order and structure."}, "notes": ["In the calculated order, spins are opposed in all of the Fe–Fe pairs at 4.01 Å and in none at 5.67 Å. The real crystal's pattern can be another.", "The remaining notes are on the crystal's structure and ground state.", "r²SCAN puts the magnetic metals Cr, Fe and Co too low in energy beside many of their compounds, so one that has been made can seem unstable, most of all where that element is among its competing phases.", "r²SCAN can give a metal moments that are too large, or that the real one lacks, and can choose the wrong order."], "values": {"is_altermagnet": false, "largest_spin_moment_within_a_sphere_μB": 2.63}, "structure": {"cell": {"a": 4.012, "c": 11.307}, "sites": [["La", "2a", 0, 0, 0], ["Fe", "2c", 0, 0.5, 0.25], ["Ni", "2d", 0, 0.5, 0.75], ["As", "4e", 0, 0, 0.361]], "relaxed_in": "r²SCAN", "starting_structure": "a calculated one from the Alexandria database"}, "ground_state": {"method": "r²SCAN", "program": "dft", "energy_above_hull_meV_per_atom": 46, "magnetic_order": "antiferromagnetic"}, "notes_on_the_results": {"notes": ["It isn't an altermagnet, since a translation takes one spin's atoms to the other's, which makes the two spins' bands the same at every k-point. None of the orders that were searched is one."]}}